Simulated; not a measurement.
{"formula": "Ba6Si2Bi", "space_group": "Immm", "property": "Bader charges", "method": {"name": "r²SCAN, with Bader's analysis of the density", "program": "our DFT code", "known_error": "In our tests on over 100 crystals, our DFT code's and VASP's mean charges of an element differed by 0.01 e in the median, and by about 0.3 e at most, in perchlorates, where our DFT code's match a calculation with all the electrons."}, "notes": ["Sites are numbered by element in the order of the structure's list, and are given only where an element's atoms differ by 0.05 e or more.", "A Bader charge is not an oxidation state: in a salt it's usually smaller, and in an alloy it also counts how the atoms share the space.", "Our own script averages the atoms' charges, and gives any maximum of the density on a bond between two like atoms of a non-metal or metalloid to those atoms.", "Electrons between the atoms, as in an electride, count as an atom's unless the density has a maximum there.", "The values leave out spin–orbit coupling."], "caution": "The crystal's structure or ground state is in some doubt; see the notes after the results.", "values": {"mean_charges_e": {"Ba": 0.92, "Si": -1.63, "Bi": -1.93}, "charges_of_unlike_sites_e": {"Ba1": 0.77, "Ba2": 0.99, "Ba3": 1.01, "Si1": -1.61, "Si2": -1.66, "Bi1": -1.98, "Bi2": -1.88}, "mean_basin_volumes_Å3": {"Ba": 37.1, "Si": 39.6, "Bi": 67.7}, "electrons_outside_the_atoms_per_formula_unit": 0.36}, "structure": {"cell": {"a": 10.938, "b": 11.558, "c": 11.922}, "sites": [["Ba", "8l", 0, 0.2866, 0.223], ["Ba", "8m", 0.201, 0, 0.1796], ["Ba", "8n", 0.2856, 0.3158, 0], ["Si", "4g", 0, 0.1083, 0], ["Si", "4i", 0, 0, 0.3969], ["Bi", "2b", 0, 0.5, 0.5], ["Bi", "2d", 0.5, 0, 0.5]], "relaxed_in": "r²SCAN", "starting_structure": "a calculated one from the Alexandria database"}, "ground_state": {"method": "r²SCAN", "program": "our DFT code", "energy_above_hull_meV_per_atom": 54, "magnetic_order": "ferromagnetic", "kind_of_order_is_decided_in_this_method": false}, "notes_on_the_results": {"notes": ["The density has maxima away from the nuclei, whose 0.36 electrons per formula unit belong to no atom.", "The remaining notes are on the crystal's structure and ground state.", "The magnetic order is undecided, since the lowest states are too close to rank with confidence. DFT often gives a metal weak moments that the real one lacks, so this one's may not be real."]}, "run_times": {"this_property": ["Our DFT code, r²SCAN single point with Bader charges (18 atoms, 5×5×5 k-mesh, spin-polarised): 53 s on 16 vCPUs (AMD EPYC)."]}}